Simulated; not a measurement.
{"formula": "CoFeRhSe4", "space_group": "P4_122", "property": "orbital make-up of the electronic states", "method": {"name": "r²SCAN, with Löwdin's projections of the states", "program": "our DFT code", "known_error": "In our tests on 61 crystals, our DFT code and VASP agreed within 0.05 eV on a centre and 1 point on a share nine times in ten, but another choice of orbitals often changes a share by 10 to 60% of itself, and typically moves a centre by 0.1 eV, or by 0.3 for an early metal's d and 0.7 for a metal's p."}, "notes": ["Our DFT code projects the states on free atoms' orbitals, made orthogonal by Löwdin's method, and our own script averages over energy, so counts and shares are approximate.", "A shell's centre is the mean energy of the middle 80% of its filled states, over all its element's atoms, and its marks are the means around their 10% and 90% points. Its count includes its share of the bonds, so a formally empty shell has one too.", "Energies are from the valence-band top, and states are counted down to −12 eV, or −17 for Se 4p. A shell may have gaps between its marks, so its centre is a mean and needn't be a level. Weight in a distant band can pull a mark far out, and the centre too.", "The shares of the highest filled and the lowest empty state are means over any states that are degenerate with them. Those within 0.3 eV can differ, since a flatter band nearby can outweigh that state.", "The rest of the states lies in shells that aren't named, such as most elements' outer s, or in no orbital, as between the atoms. Most metals' empty p shells aren't projected on, so their neighbours' counts and shares take in part of that weight.", "These states are calculated without spin–orbit coupling, which would split Se 4p.", "The remaining notes are on the crystal's structure and ground state.", "r²SCAN's large moments can open a gap in a chalcogenide or pnictide of Fe, Co or Ni that is really a metal, as FeSe is, though a real gap may also be over twice as wide.", "r²SCAN can choose the wrong magnetic order, or give one to a crystal that really has none."], "values": {"filled_shells": {"Co 3d": {"electrons_per_atom": 7.7, "centre_eV": -1.94, "lower_mark_eV": -4.1, "upper_mark_eV": -1.0}, "Fe 3d": {"electrons_per_atom": 6.5, "centre_eV": -3.14, "lower_mark_eV": -5.0, "upper_mark_eV": -0.6}, "Rh 4d": {"electrons_per_atom": 8.0, "centre_eV": -2.84, "lower_mark_eV": -5.3, "upper_mark_eV": -1.2}, "Se 4p": {"electrons_per_atom": 4.5, "centre_eV": -3.93, "lower_mark_eV": -6.1, "upper_mark_eV": -1.3}}, "shares_within_0.3_eV_of_the_valence_band_top_percent": {"Fe 3d": 58, "Se 4p": 24, "Co 3d": 9, "Rh 4d": 6, "the rest": 4}, "shares_within_0.3_eV_of_the_conduction_band_bottom_percent": {"Fe 3d": 36, "Se 4p": 22, "Co 3d": 20, "Rh 4d": 14, "the rest": 9}, "shares_of_the_highest_filled_state_percent": {"Fe 3d": 51, "Se 4p": 35, "Co 3d": 7, "Rh 4d": 4, "the rest": 3}, "shares_of_the_lowest_empty_state_percent": {"Fe 3d": 29, "Co 3d": 24, "Rh 4d": 17, "Se 4p": 15, "the rest": 14}}, "structure": {"cell": {"a": 7.232, "c": 10.228}, "sites": [["Co", "4a", 0, 0.2435, 0], ["Fe", "4c", 0.2523, 0.2523, 0.375], ["Rh", "4b", 0.5, 0.2421, 0], ["Se", "8d", 0.0175, 0.2406, 0.7654], ["Se", "8d", 0.2424, 0.4706, 0.992]], "relaxed_in": "r²SCAN", "starting_structure": "a calculated one from the Open Quantum Materials Database"}, "ground_state": {"method": "r²SCAN", "program": "our DFT code", "energy_above_hull_meV_per_atom": 41, "magnetic_order": "antiferromagnetic"}, "run_times": {"this_property": ["Our DFT code, r²SCAN single point with density of states (28 atoms, 48 k-points, 384-point k-mesh for the density of states, spin-polarised): 12 min on 16 vCPUs (Intel Xeon)."]}}